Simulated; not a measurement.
{"material": "amorphous C₆₃H₂₂Si₈N₇ at 1.987 g/cm³", "nominal_atomic_percent": {"C": 63.0, "H": 22.0, "N": 7.0, "Si": 8.0}, "how_its_cells_were_made": "Learned potentials (NEPs) cooled 6 melts of about 117 atoms (starting temperature 3900 to 4000 K) at 8.8 to 140 K/ps, at the stated density. Of several coolings of each, the amorphous one of lowest energy was annealed by the learned potential PET-MAD. The amorphous ones were 5 from NEP89. VASP, in r²SCAN+rVV10 without spin, then relaxed each glass's atoms at 0 K. Springs hindered gas molecules from forming while it was hot. The density is an input. So fast a quench leaves far more dangling bonds than a real film has, and the composition may really crystallise or unmix.", "remarks": ["Some of these results are doubtful; see the notes after them."], "cell": "Number 5 of 5. One cell's values scatter about the glass's.", "atoms_in_the_cell": {"C": 74, "H": 26, "N": 8, "Si": 9}, "structure": {"method": "A learned potential's quench, last relaxed in r²SCAN+rVV10 by our DFT code.", "cubic_cell_side_angstrom": 10.227, "positions_angstrom": {"C": [[3.72, 2.44, 9.56], [9.13, 8.71, 5.67], [3.01, 5.78, 3.38], [9.64, 0.07, 9.47], [8.84, 9.2, 9.48], [0.09, 0.63, 6.98], [3.32, 7.25, 1.25], [5.29, 6.85, 4.37], [6.51, 10.21, 9.63], [4.65, 2.88, 5.47], [9.64, 5.41, 2.38], [5.99, 9.05, 5.25], [3.14, 2.8, 8.35], [7.32, 4.14, 7.82], [9.0, 4.59, 9.65], [8.28, 9.82, 6.03], [0.82, 2.21, 4.21], [7.23, 5.63, 5.92], [8.99, 5.68, 3.54], [3.46, 7.56, 8.05], [1.63, 4.52, 7.66], [5.06, 1.5, 5.31], [5.15, 3.63, 6.59], [2.32, 9.55, 3.73], [6.89, 10.04, 5.71], [0.31, 8.81, 5.78], [4.76, 3.14, 0.07], [8.14, 1.62, 7.37], [6.29, 1.1, 5.91], [3.5, 2.83, 2.1], [7.85, 6.73, 0.14], [6.39, 3.26, 7.13], [0.74, 6.77, 4.45], [5.07, 6.98, 2.97], [4.65, 5.85, 5.03], [1.18, 7.88, 5.13], [9.31, 1.48, 9.49], [4.45, 7.34, 0.21], [8.26, 3.64, 8.73], [5.99, 3.55, 2.09], [2.45, 8.47, 4.81], [9.58, 6.56, 4.51], [6.94, 2.0, 6.78], [4.18, 4.71, 7.1], [4.38, 7.23, 9.01], [4.2, 0.47, 4.79], [5.94, 7.62, 2.12], [8.43, 5.97, 9.42], [0.85, 5.74, 2.22], [6.26, 7.69, 5.06], [0.89, 9.9, 6.46], [6.97, 7.87, 10.17], [7.42, 9.07, 9.65], [3.82, 4.96, 4.29], [3.19, 2.8, 3.43], [3.76, 6.58, 2.53], [4.71, 3.28, 1.44], [3.84, 3.58, 4.48], [6.85, 4.34, 1.46], [4.61, 9.36, 5.14], [8.71, 7.45, 5.21], [8.58, 2.24, 8.59], [8.39, 6.39, 8.0], [5.71, 7.64, 0.72], [8.91, 0.61, 6.78], [3.61, 8.34, 5.49], [4.25, 6.0, 6.4], [2.22, 1.83, 3.96], [3.09, 4.11, 7.71], [3.78, 7.29, 6.66], [7.39, 6.97, 5.39], [7.58, 5.4, 7.21], [1.52, 5.76, 3.56], [2.87, 0.63, 4.25]], "H": [[6.42, 4.9, 0.63], [1.53, 5.49, 7.15], [3.11, 9.31, 2.99], [1.3, 4.81, 4.07], [1.31, 4.89, 1.7], [0.56, 1.87, 5.22], [6.87, 8.03, 2.5], [5.67, 3.39, 9.76], [2.39, 2.08, 7.99], [5.35, 6.96, 8.6], [6.24, 2.96, 2.97], [7.96, 7.38, 7.89], [3.26, 8.33, 1.52], [9.42, 6.45, 7.62], [7.85, 6.41, 1.17], [2.56, 8.1, 8.3], [0.75, 3.3, 4.19], [1.96, 9.96, 6.61], [8.35, 2.08, 4.29], [1.13, 3.75, 7.04], [0.51, 1.46, 7.53], [6.87, 0.9, 10.11], [3.99, 0.35, 1.02], [7.94, 5.41, 3.63], [9.36, 8.25, 9.59], [6.66, 4.89, 5.37]], "N": [[1.08, 6.35, 9.68], [2.44, 10.05, 9.15], [1.15, 3.37, 0.18], [5.33, 10.07, 9.17], [0.95, 8.69, 1.15], [9.54, 0.02, 2.99], [1.24, 1.03, 1.17], [9.18, 2.66, 1.91]], "Si": [[2.38, 2.32, 0.74], [0.75, 4.77, 9.37], [0.8, 9.77, 2.5], [10.2, 2.19, 0.67], [8.67, 4.23, 1.36], [9.41, 1.64, 3.35], [1.13, 9.9, 10.14], [1.45, 7.02, 0.91], [3.85, 0.41, 9.75]]}}, "density": {"method": "It's an input.", "g_per_cm3": 1.99}, "pressure": {"method": "The static pressure at that density, in r²SCAN+rVV10 by our DFT code.", "known_error": "It was within 1.5 GPa of VASP's in 19 films. It depends on the quench, and isn't a prediction of a deposited film's stress.", "gpa": 1.8}, "thermal_conductivity": {"method": "Calculated by the harmonic theory of Allen and Feldman, in r²SCAN+rVV10 without spin, by our plane-wave PAW DFT code. That relaxed the cell's atoms again at its volume, to 0.003 eV/Å, and found its force constants by perturbation theory, at 500 eV and the k-point (¼, ¼, ¼). They were interpolated to 4×4×4 wavevectors. The long-ranged forces of the Born charges are left out in this cell, and the levels there are smeared by 0.05 eV. A mode's diffusivity sums its couplings to the others by the heat flux, and we gave that sum's delta function a Gaussian's standard deviation of 2.4 meV, which is four spacings of the lower half of the modes. The modes have Bose–Einstein statistics, and the structure is frozen at every temperature. Anharmonicity, the long free paths of sound waves, any electrons' heat and a film's interfaces are left out.", "known_error": "It failed its check, and can read far too low. For 17 films of silicon nitride, silicon and carbon at room temperature, it gave a median 0.7 of the measured value, and 0.4 to 1.0 for eight in ten. It told them apart no better than one constant does. Hydrogenated silicon came out at a third of the measured value, and a bulk diamond-like carbon at under a tenth. Three carbon films read 0.8 to 1.5 at room temperature, and 0.4 to 0.9 at 100 K.", "cautions": ["Some of these results are doubtful; see the notes after them."], "at_300_k_w_per_m_k": 1.13, "along_x_y_and_z_at_300_k_w_per_m_k": [1.21, 1.27, 0.922], "by_temperature_w_per_m_k": {"100 K": 0.372, "150 K": 0.61, "200 K": 0.819, "250 K": 0.993, "300 K": 1.13, "400 K": 1.34, "500 K": 1.48, "600 K": 1.57}, "notes_on_the_results": {"cautions": ["In this cell, halving or doubling the Gaussian changes the value at 100 K by 11%.", "Its response to a field was very uneven, or off by over 10% by the program's estimate, so it was run again without the field."]}}, "notes_on_the_results": {"remarks": ["1 of the 6 melts ended with crystallites or stacked layers, and is left out."]}, "run_times": ["r²SCAN+rVV10 relaxation, perturbation theory with a field and Allen–Feldman sums in our DFT code (117 atoms): 785 s on 16 vCPUs (AMD EPYC).", "r²SCAN+rVV10 relaxation, perturbation theory and Allen–Feldman sums in our DFT code (117 atoms): 533 s on 16 vCPUs (AMD EPYC)."]}